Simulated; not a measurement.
{"material": "amorphous Sn₄₄Ga₂₉In₂₇ oxide", "family": "amorphous oxide semiconductors", "design": {"base": "Sn", "second": "Ga", "second_percent": 29, "third": "In", "third_percent": 27, "fourth": null, "fourth_percent": 0}, "nominal_atomic_percent": {"Ga": 10.66, "In": 9.93, "O": 63.24, "Sn": 16.18}, "method": "One cell of this glass, which learned potentials quenched from the melt and DFT then relaxed. One cell's values scatter about the glass's. Springs kept the hot anions from pairing. So fast a quench leaves more disorder than a real glass has, and the composition may really crystallise or unmix. VASP then calculated the cells in r²SCAN+rVV10 at one k-point, without spin. A cell counts as relaxed if no force is over 0.15 eV/Å. A learned potential proposes how the ions follow a strain or a field, and directions in which it slides are pinned. That can leave one cell's modulus a fifth too high. The moduli are Voigt's averages, an upper bound. Neighbours are counted within 1.32 times the cation's usual distance to its three nearest anions, and their means are over the cations. The mean bond length averages each kind of bond's median. The formation energy is from the elements' crystals and molecules, whose runs had their own cutoff and k-meshes, with no correction. The electrons' responses are plain r²SCAN's. The spectrum is of independent electrons on a finer mesh, with the empty bands raised by HSE06's shift. Tauc's line is fitted where α is 30,000 to 200,000 per cm, and no gap is given where it ends well below the cells' lowest transitions. The index is at 633 nm, from ε∞ in a finite field, with that spectrum's dispersion.", "check_against_measurements": {"summary": "Against measurements on dense films and bulk glasses of oxides and oxynitrides, this method's mean error, and its root-mean-square error in a change, were: density 1% low and 5% (45 cases); Young's modulus 18% low and 21% (29 cases); index 1% high and 3% (34 cases); dielectric constant κ 3% low and 37% (76 cases); Tauc gap 13% low and 23% (31 cases, and 1 with no value). Over amorphous materials of all sorts, they were 1% high and 2% for 50 bond lengths, and 1% high and 13% for 53 coordination numbers. No formation energy or thermal conductivity was compared.", "properties": {"density": {"bar": "met", "least_change_taken_as_resolved": "12%"}, "Young's modulus": {"bar": "missed, with an error in a change of 21% (23% among films), against a bar of 11% and 64% for predicting no change", "least_change_taken_as_resolved": "26%"}, "refractive index": {"bar": "missed, with an error in a change of 4.1% among films, against a bar of 3.5% and 19% for predicting no change", "least_change_taken_as_resolved": "7%"}, "dielectric constant κ": {"bar": "missed, with an error in a change of 37% (45% among films), against a bar of 15% and 90% for predicting no change", "least_change_taken_as_resolved": "57%"}, "mean bond length": {"bar": "missed, with an error in a change of 2.7% among films, against a bar of 2% and 22% for predicting no change", "least_change_taken_as_resolved": "4%"}, "mean coordination number": {"bar": "missed, with an error in a change of 13% (15% among films), against a bar of 10% and 69% for predicting no change", "least_change_taken_as_resolved": "17%"}}}, "atoms_in_the_cell": {"Ga": 10, "In": 10, "O": 62, "Sn": 16}, "density_g_per_cm3": 6.338, "youngs_modulus_gpa": 119.744, "mean_coordination": 5.556, "mean_bond_length_angstrom": 2.054, "formation_energy_ev_per_atom": -1.822, "bulk_modulus_gpa": 112.735, "shear_modulus_gpa": 45.256, "failures": [], "structure_from_the_learned_potential": {"cubic_cell_side_angstrom": 10.775, "positions_angstrom": {"Ga": [[9.572, 2.183, 2.166], [1.654, 9.9, 7.037], [1.211, 6.037, 10.507], [3.521, 3.796, 5.77], [6.768, 2.22, 8.305], [4.019, 9.807, 4.895], [4.088, 1.53, 3.154], [6.572, 3.16, 0.038], [10.428, 8.428, 8.947], [9.18, 2.352, 9.959]], "In": [[2.042, 7.23, 4.431], [9.285, 7.101, 6.322], [6.871, 1.647, 4.835], [5.631, 4.143, 3.183], [9.769, 0.943, 7.151], [9.034, 9.916, 4.231], [3.981, 1.116, 8.739], [10.706, 4.253, 4.853], [9.141, 5.119, 1.603], [6.713, 9.672, 6.636]], "O": [[5.187, 8.396, 7.267], [10.228, 1.476, 0.466], [4.75, 10.537, 2.371], [5.932, 0.433, 8.12], [7.463, 8.897, 8.583], [4.499, 2.865, 4.502], [0.85, 3.646, 1.134], [10.215, 2.188, 5.392], [3.475, 6.696, 7.922], [7.309, 3.616, 4.22], [3.228, 7.806, 0.019], [2.441, 8.561, 2.815], [10.031, 9.027, 2.53], [2.704, 5.372, 0.606], [6.953, 6.283, 7.184], [2.972, 9.97, 8.365], [7.491, 9.487, 0.751], [8.326, 0.928, 8.905], [1.159, 4.301, 6.623], [8.394, 3.238, 0.943], [8.006, 8.331, 5.357], [7.754, 3.487, 9.336], [8.219, 0.226, 5.89], [0.589, 7.084, 6.072], [1.928, 3.249, 4.348], [3.092, 5.79, 5.574], [6.211, 5.986, 4.581], [8.055, 6.523, 0.063], [2.218, 1.826, 9.679], [4.843, 8.119, 4.646], [2.888, 0.415, 4.106], [9.789, 3.788, 3.054], [3.151, 2.488, 1.859], [1.049, 5.661, 3.493], [5.941, 1.857, 2.837], [5.308, 2.654, 9.419], [1.321, 4.803, 9.086], [5.454, 6.849, 9.779], [7.098, 9.548, 3.4], [5.857, 4.537, 1.066], [8.235, 6.916, 2.587], [6.737, 1.21, 0.307], [9.991, 9.183, 10.482], [1.171, 7.357, 9.074], [3.973, 5.338, 2.769], [5.15, 4.612, 6.493], [9.336, 7.013, 8.369], [8.461, 0.93, 3.026], [9.084, 5.15, 5.805], [2.123, 10.536, 1.043], [10.357, 2.464, 8.491], [10.581, 6.467, 0.85], [0.588, 1.239, 2.707], [1.317, 0.962, 6.782], [2.594, 8.951, 5.754], [0.344, 10.214, 4.593], [10.654, 9.639, 7.554], [4.91, 9.826, 10.251], [5.446, 0.083, 5.388], [5.247, 7.701, 1.856], [3.259, 2.707, 7.305], [7.275, 2.699, 6.651]], "Sn": [[3.818, 9.222, 1.272], [6.785, 0.19, 2.03], [1.161, 1.389, 4.766], [2.212, 4.352, 2.435], [4.556, 6.119, 0.768], [1.0, 9.958, 2.638], [6.945, 10.395, 9.79], [1.457, 2.972, 8.161], [4.073, 8.334, 8.988], [1.627, 6.081, 7.488], [1.5, 1.771, 0.776], [9.069, 8.058, 1.018], [6.534, 7.651, 3.504], [7.374, 6.898, 9.041], [7.164, 4.599, 5.964], [4.857, 6.632, 6.271]]}}, "structure_relaxed_by_dft": {"cubic_cell_side_angstrom": 10.746, "positions_angstrom": {"Ga": [[9.537, 2.17, 2.16], [1.627, 9.869, 7.006], [1.227, 6.036, 10.472], [3.508, 3.784, 5.755], [6.738, 2.224, 8.282], [4.006, 9.78, 4.863], [4.074, 1.53, 3.137], [6.541, 3.16, 0.037], [10.397, 8.418, 8.929], [9.15, 2.383, 9.937]], "In": [[2.066, 7.192, 4.407], [9.265, 7.098, 6.321], [6.882, 1.635, 4.803], [5.618, 4.152, 3.185], [9.712, 0.962, 7.138], [9.015, 9.88, 4.231], [3.959, 1.108, 8.708], [10.674, 4.253, 4.835], [9.137, 5.112, 1.598], [6.682, 9.646, 6.618]], "O": [[5.166, 8.376, 7.255], [10.194, 1.447, 0.454], [4.732, 10.5, 2.384], [5.907, 0.421, 8.097], [7.459, 8.854, 8.57], [4.492, 2.855, 4.487], [0.824, 3.648, 1.094], [10.156, 2.184, 5.375], [3.479, 6.652, 7.908], [7.308, 3.603, 4.203], [3.198, 7.771, 0.028], [2.458, 8.542, 2.817], [10.026, 9.012, 2.536], [2.725, 5.315, 0.566], [6.943, 6.265, 7.172], [2.941, 9.939, 8.351], [7.479, 9.46, 0.751], [8.299, 0.943, 8.885], [1.167, 4.284, 6.595], [8.378, 3.234, 0.923], [7.961, 8.287, 5.335], [7.716, 3.532, 9.292], [8.193, 0.208, 5.88], [0.592, 7.057, 6.039], [1.923, 3.244, 4.327], [3.101, 5.76, 5.563], [6.198, 5.953, 4.565], [8.036, 6.5, 0.09], [2.197, 1.813, 9.651], [4.836, 8.087, 4.639], [2.851, 0.407, 4.08], [9.771, 3.781, 3.041], [3.121, 2.48, 1.84], [1.039, 5.654, 3.466], [5.928, 1.87, 2.798], [5.266, 2.648, 9.402], [1.324, 4.791, 9.056], [5.44, 6.822, 9.758], [7.08, 9.529, 3.394], [5.851, 4.544, 1.073], [8.234, 6.904, 2.604], [6.724, 1.206, 0.299], [9.983, 9.182, 10.472], [1.194, 7.364, 9.032], [3.943, 5.34, 2.776], [5.157, 4.578, 6.494], [9.33, 6.964, 8.37], [8.431, 0.926, 3.032], [9.072, 5.138, 5.814], [2.117, 10.507, 1.042], [10.31, 2.501, 8.458], [10.569, 6.474, 0.845], [0.571, 1.241, 2.71], [1.305, 0.974, 6.779], [2.59, 8.913, 5.739], [0.351, 10.186, 4.612], [10.585, 9.607, 7.508], [4.893, 9.79, 10.232], [5.427, 0.097, 5.359], [5.244, 7.682, 1.855], [3.251, 2.684, 7.281], [7.294, 2.674, 6.63]], "Sn": [[3.805, 9.2, 1.261], [6.762, 0.19, 2.022], [1.143, 1.4, 4.766], [2.194, 4.34, 2.406], [4.549, 6.108, 0.769], [1.022, 9.944, 2.663], [6.931, 10.363, 9.76], [1.448, 2.964, 8.139], [4.042, 8.308, 8.963], [1.626, 6.065, 7.46], [1.474, 1.76, 0.768], [9.057, 8.05, 1.03], [6.531, 7.629, 3.506], [7.364, 6.853, 9.035], [7.162, 4.575, 5.954], [4.866, 6.603, 6.266]]}}, "run_times": ["melt and quench on the learned potential PET-MAD-S 1.6 (with VASP's single points, to correct its pressure), 6 runs (98 to 103 atoms): 3,846 to 6,507 s each on 16 vCPUs (AMD EPYC).", "r²SCAN+rVV10 relaxation in VASP, 6 runs (98 to 103 atoms): 1,007 to 6,001 s each on 16 vCPUs (AMD EPYC, Intel Xeon).", "r²SCAN response to a field in VASP, 4 runs (98 atoms): 1,563 to 3,898 s each on 16 vCPUs (AMD EPYC, Intel Xeon).", "r²SCAN+rVV10 force constants in VASP, 4 runs (98 atoms): 1,596 to 2,422 s each on 16 vCPUs (AMD EPYC, Intel Xeon).", "r²SCAN+rVV10 elastic constants in VASP, 6 runs (98 to 103 atoms): 1,935 to 3,781 s each on 16 vCPUs (AMD EPYC, Intel Xeon).", "HSE06 levels in VASP, 4 runs (98 atoms): 235 to 472 s each on 16 vCPUs (AMD EPYC).", "r²SCAN optical spectrum in VASP, 4 runs (98 atoms): 1,704 to 2,450 s each on 16 vCPUs (AMD EPYC)."]}